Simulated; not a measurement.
{"formula": "Rb2PaF7", "space_group": "C2/c", "property": "band gap", "method": {"name": "HSE06, without phonons or spin–orbit coupling, but for the values that name the coupling", "program": "dft", "known_error": "In our three tests on gaps that end in an empty f level, HSE06 without spin–orbit coupling lay 0 to 1.1 eV above the measured optical gap."}, "notes": ["HSE06's band edges were sought on its k-mesh, at points where the ground state's bands lie at or near their edges, and where its own levels pointed to a narrower gap. So a place that symmetry doesn't fix is usually taken from those bands, and is only rough.", "The change that spin–orbit coupling makes to the gap is from HSE06 made self-consistent with it.", "Coordinates of k are in the reciprocal axes of the conventional cell.", "The remaining notes are on the crystal's structure and ground state.", "Few compounds of Pa have been made, so a missing competing phase is likelier than usual."], "values": {"band_gap_eV": 6.4, "gap_type": "direct", "valence_top_at": "near k = (0, 0.42, 0)", "conduction_bottom_at": "near k = (0, 0.42, 0)", "least_direct_gap_eV": 6.4, "band_gap_with_spin_orbit_eV": 6.02, "least_direct_gap_with_spin_orbit_eV": 6.02}, "structure": {"cell": {"a": 14.114, "b": 6.972, "c": 8.208, "beta": 124.75}, "sites": [["Rb", "8f", 0.1723, 0.0093, 0.112], ["Pa", "4e", 0, 0.4733, 0.25], ["F", "4e", 0, 0.1563, 0.25], ["F", "8f", 0.073, 0.3712, 0.0798], ["F", "8f", 0.1102, 0.2864, 0.7911], ["F", "8f", 0.1713, 0.3821, 0.4872]], "relaxed_in": "r²SCAN", "starting_structure": "a measured one from the Crystallography Open Database"}, "ground_state": {"method": "r²SCAN", "program": "dft", "energy_above_hull_meV_per_atom": 0, "band_gap_eV": 4.68, "band_gap_with_spin_orbit_eV": 4.33, "magnetic_order": "none"}, "notes_on_the_results": {"notes": ["The conduction bands are as low at the zone-boundary point k = (0.5, 0.5, 0), to within 0.01 eV."]}, "run_times": {"this_property": ["HSE06 single point with band energies, 2 runs (20 atoms, 16 k-points): 61 s (bands at 2 k-points) and 2.0 min (bands at 6 k-points) on 16 vCPUs (AMD EPYC).", "HSE06+SOC single point with band energies (20 atoms, 16 k-points, bands at 2 k-points): 4.2 min on 32 vCPUs (AMD EPYC).", "Together these used 3.0 vCPU-hours."]}}